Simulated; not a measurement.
{"step": "SiCl3N(C(CH3)(NCH3))(CH3)* → Me-amd* + SiCl3*", "abbreviations": {"Me-amd": "N,N'-dimethylacetamidinate, C4H9N2"}, "face": "IrSi(011)", "about": "Part of a network of reactions for the thermal atomic layer deposition of IrSi on itself. The slab was cut from the crystal at rev-vdW-DF2's lattice (a = 5.556, b = 3.295, c = 6.265 Å), and is 7.4 Å thick, with its lowest 50% of atoms held and Si outermost. In rev-vdW-DF2 it had the lowest surface energy, by only 1 to 3%, of 38 endings of 9 low-index faces that aren't polar, each in its smallest cell, at chemical potentials midway between those of the film's equilibria with its two neighbouring solids. In rev-vdW-DF2's tests of this slab with Cl, CO and an adatom, a finer k-mesh than the energies' moved an energy of adsorption by up to 0.03 eV (1.6%), and more held layers by 0.07 eV (4.1%), where the percentages are of those energies' mean size.", "method": "Plane-wave PAW DFT in our DFT code. rev-vdW-DF2 made the structures and vibrations, from starts that learned potentials proposed, and r²SCAN+rVV10, optB88-vdW and RPBE are single points on those structures. optB88-vdW is close kin to rev-vdW-DF2, so their agreement shows little, and RPBE has no dispersion, so it binds large fragments too weakly. A star marks what is adsorbed. Each fragment is alone in its cell on a clean face, where a film that grows is crowded and rough. Energies are electronic, with no zero-point energy unless they say so. The slab is Ir48Si48, with its lowest 48 atoms held, in a cell of 1.57 nm² by 27.5 Å, with a dipole correction. Its k-mesh is 2×2 shifted for structures and 2×2 shifted for energies, which are extrapolated from a Gaussian smearing of 0.2 eV. Each energy had a search for lower electronic states. rev-vdW-DF2's also tested for a magnet, and the other methods have spin only where it found one. Wavenumbers are with the slab held still, so by the reduced mass the stretch of a bond to one of its atoms is too low, by up to about half where that atom is much the lighter. Reactants and products are each at their lowest found, and apart, from runs that aren't among those timed here. For a metal complex that any cycle doses, a whole silane, H2, O2, O3 and N2O, that is only among the forms in which it lands from the gas. Free molecules and solids were relaxed in rev-vdW-DF2 too, in cells and meshes of their own, and each method has one cutoff for them and the slab. Atoms count as bonded within 1.22 times the sum of their covalent radii plus 0.1 Å, and hollows of different stacking aren't told apart.", "search": "The learned potential PET-MAD began 36 scans and 80 guesses with the bonds half made, and refined the lowest. Another learned potential climbed from 32 copies of the lowest tops. DFT tried 4 of the lowest paths, and a lower one may exist. Moves between sites and conformers are taken to be faster than the step. One calculator jumped between all these structures, which is the likely cause of any warning on its trajectory's energy.", "known_errors": ["Against 15 barriers of small molecules on Ru, Rh, Ir and NiAl, derived from measurements (three are those of functionals that match molecular beams, one of them RPBE), the mean absolute error was 0.41 eV (46% of the mean size) in rev-vdW-DF2, 0.50 (55%) in r²SCAN+rVV10, 0.35 (39%) in optB88-vdW and 0.16 (18%) in RPBE. On average rev-vdW-DF2 put the 7 from the gas 0.56 eV (77%) too low, the 5 splittings on the surface 0.29 eV (31%) too low and the 3 recombinations 0.28 eV (22%) too high. In rev-vdW-DF2, 29 differences between them of over 0.2 eV (0.87 on average) were 58% off, and 86% had the right sign. So rev-vdW-DF2 missed our pass mark (0.2 eV and 25%, with differences under 50% off and 85% right in sign). RPBE met it. Trends between faces are barely tested. No measured case had a halogen, a precursor or a large ligand, or was on Mo or a silicide.", "A random 162 steps were searched again on PET-MAD alone, about three times as hard and from another seed. In rev-vdW-DF2 its top was over 0.1 eV lower (about 14% of a typical barrier) in 24, and that much higher in 11. Only 10 of the lower ones were converged saddles that lead to the products, and those were at most 0.5 eV lower.", "As a test of the program alone, VASP made r²SCAN+rVV10 single points on the same structures for 1099 steps of smaller fragments without spin. Its barriers differed from our DFT code's by a mean 0.004 eV (0.6% of their mean size), and by at most 0.03."], "outcome": "On the lowest proposed path DFT couldn't converge this step's saddle, so the barrier is only an estimate, which may be too high or too low. The top is no stationary point: DFT relaxed it with its reacting coordinates held where PET-MAD's path was highest, and with springs on any other bond within the adsorbate that was about to part. Its distances from the slab were held too, as a first relaxation slid away from that point or was otherwise unsound. ", "reaction_energy_eV": {"rev-vdW-DF2": -1.58, "r²SCAN+rVV10": -1.71, "optB88-vdW": -1.44, "RPBE": -1.56, "range": "0.27 eV, 17% of their mean size (0.27 eV without RPBE)", "signs": "agree"}, "in_rev-vdW-DF2": {"apart": {"SiCl3N(C(CH3)(NCH3))(CH3)*": "N to 1 Si", "Me-amd*": "N to 1 Si (×2)", "SiCl3*": "Si to 1 Ir; Cl to 1 Si"}, "at_the_top": {"bonds_to_the_slab_Å": {"N5–Si(s)": [1.77], "Si16–Si(s)": [2.55]}, "own_bonds_Å": {"C1–N5": 1.47, "N5–C6": 1.4, "C6–C7": 1.49, "C6–N11": 1.3, "N11–C12": 1.45, "N11–Si16": 2.27, "Si16–Cl17": 2.11, "Si16–Cl18": 2.15, "Si16–Cl19": 2.12}, "bader_charge_e": -0.81, "bader_charges_e": {"C1": 0.32, "N5": -1.4, "C6": 1.0, "C7": 0.0, "N11": -1.2, "C12": 0.31, "Si16": 2.04, "Cl17": -0.72, "Cl18": -0.71, "Cl19": -0.71}, "work_function_eV": {"clean": 4.95, "with_it": 5.0}, "largest_move_of_a_slab_atom_Å": 0.24, "wavenumbers_cm-1": "55i 14 33 57 79 89 93 101 110 125 142 155 184 205 211 226 237 242 295 325 347 356 409 454 481 501 597 610 827 937 1002 1047 1058 1074 1093 1135 1139 1274 1354 1358 1385 1397 1400 1420 1422 1427 1444 1575 2729 2902 2905 2949 2961 2994 2999 3018 3038", "structure_Å": "C1 0.00 0.00 2.45; H2 -0.63 -0.80 2.03; H3 1.04 -0.21 2.15; H4 -0.08 -0.03 3.54; N5 -0.49 1.29 1.95; C6 -0.04 2.44 2.60; C7 1.40 2.51 2.97; H8 2.01 2.40 2.06; H9 1.68 1.68 3.65; H10 1.65 3.45 3.48; N11 -0.80 3.49 2.72; C12 -2.21 3.43 2.43; H13 -2.60 2.40 2.42; H14 -2.44 3.89 1.44; H15 -2.75 4.04 3.17; Si16 0.13 5.56 2.68; Cl17 -1.48 6.85 2.25; Cl18 1.96 6.70 2.81; Cl19 -0.04 5.42 4.79; Si(s) -0.82 1.45 0.21; Si(s) 0.49 4.92 0.24"}}, "notes": ["SiCl3N(C(CH3)(NCH3))(CH3)* is taken as it lands from the gas, with no full bond from its Si to the slab. A form with one may be much lower, and may be the one in which it lands on another face.", "In RPBE the reactant lies above the free molecule at this structure, so that method's rates here mean little."], "run_times": ["a search for a fragment's poses with the learned potential PET-MAD (115 atoms): 1,827 s on 16 vCPUs (Intel Xeon).", "a search for a step's saddles with the learned potential PET-MAD (115 atoms): 3,838 s on 16 vCPUs (Intel Xeon).", "rev-vdW-DF2 search for a saddle and its ends in our DFT code, with the learned potential PET-MAD choosing the steps (115 atoms): 5,829 s on 16 vCPUs (Intel Xeon).", "rev-vdW-DF2 relaxation of a slab in our DFT code (96 atoms): 55 s on 16 vCPUs (AMD EPYC).", "rev-vdW-DF2 single point on a slab in our DFT code, with a search for lower electronic states, 3 runs (96 to 115 atoms): 26 to 346 s each on 16 vCPUs (AMD EPYC).", "r²SCAN+rVV10 single point on a slab in our DFT code, with a search for lower electronic states, 2 runs (96 to 115 atoms): 161 to 202 s each on 16 vCPUs (AMD EPYC).", "optB88-vdW single point on a slab in our DFT code, with a search for lower electronic states, 2 runs (96 to 115 atoms): 31 to 53 s each on 16 vCPUs (AMD EPYC).", "RPBE single point on a slab in our DFT code, with a search for lower electronic states, 2 runs (96 to 115 atoms): 26 to 46 s each on 16 vCPUs (AMD EPYC, Intel Xeon).", "searches for saddles and their ends with a learned potential, and not DFT (115 atoms): 35 s on one shared H100.", "rev-vdW-DF2 relaxation of a held top in our DFT code, with the learned potential PET-MAD choosing the steps (115 atoms): 286 s on 16 vCPUs (Intel Xeon).", "rev-vdW-DF2 force constants of an adsorbate by finite differences in our DFT code, 4 runs (115 atoms): 686 to 999 s each on 16 vCPUs (AMD EPYC)."]}